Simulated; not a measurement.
{"formula": "BaCuScTe2Se", "space_group": "Cmcm", "property": "point defect", "of": {"defect": "Te vacancy"}, "method": {"name": "r²SCAN+rVV10 supercell at one k-point, searched from several starting structures in PBEsol, corrected for its size, and set against HSE06's band edges", "program": "VASP 6.6.1, with our DFT code for the band edges and the permittivity, and pydefect 0.10.1 for the correction", "known_error": "Seven anion vacancies' levels were 0.6 eV from measured ones on average; formation energies were 0.5 eV off for Schottky and Frenkel pairs, nearly all in halides, and a like calculation of neutral oxygen vacancies was 0.8 eV off."}, "notes": ["Charges from +2 to 0 were calculated, in a supercell of 48 atoms whose images lie 9.6 Å apart. There, at one mean-value k-point, away from Γ, VASP relaxed six defect structures with PBEsol, and then, with r²SCAN+rVV10, the best at each charge that the defect held. A relaxation stops, often at its first step in the second functional, once it is predicted to gain under 4 meV more in the first or 8 meV in the second, and that gain is counted. One that runs out of steps may have up to 50 meV left. The size correction (after Kumagai and Oba) uses a static permittivity of 15 to 25 by axis.", "Only the nearest neighbours are listed, so longer bonds may be left out.", "The remaining notes are on the crystal's structure and ground state.", "r²SCAN+rVV10 puts Cu's and Ag's filled d levels too high, so such a compound's gap is typically 0.6 to 1.1 eV too narrow, and can close.", "With spin–orbit coupling a gap in r²SCAN+rVV10 is usually too narrow, so it needn't be nearer the real one than the gap without."], "caution": "Some of these results are doubtful; see the notes after them.", "values": {"host_band_gap_eV": 1.01, "stable_charges": [2, 0], "further_charges_may_be_stable": true, "transition_levels": [{"charges": "+2/0", "above_valence_band_eV": 0.67, "below_conduction_band_eV": 0.34}], "formation_energy_with_fermi_level_at_valence_band_top_eV": {"+2": 1.7, "0": 3.04}, "formation_energy_with_fermi_level_in_mid_gap_eV": 2.71, "growth_for_these_energies": {"favours_the_defect": "most", "chemical_potentials_from_elements_at_0_K_eV": {"Te": -0.24}, "in_equilibrium_with": ["elemental Cu", "solid BaCuScSe₃ from OQMD", "solid BaCuScTe₃ from OQMD", "solid BaTe from the Materials Project", "solid BaSc₂Se₄ (structure by analogy)"]}, "opposite_growth": {"chemical_potentials_from_elements_at_0_K_eV": {"Te": -0.07}, "in_equilibrium_with": ["solid BaCuScSe₃ from OQMD", "solid BaCuScTe₃ from OQMD", "solid BaSc₂Se₄ (structure by analogy)", "solid BaTe₂ from the Materials Project", "solid Cu₅Te₄ from our own calculations"], "adds_to_formation_energy_eV": 0.17}}, "structure": {"cell": {"a": 4.225, "b": 14.522, "c": 10.556}, "sites": [["Ba", "4c", 0, 0.2656, 0.25], ["Cu", "4c", 0, 0.5277, 0.25], ["Sc", "4a", 0, 0, 0], ["Te", "8f", 0, 0.3652, 0.5535], ["Se", "4c", 0, 0.9393, 0.25]], "relaxed_in": "r²SCAN+rVV10", "starting_structure": "a calculated one from the Open Quantum Materials Database"}, "ground_state": {"method": "r²SCAN+rVV10", "program": "our DFT code", "energy_above_hull_meV_per_atom": 4, "magnetic_order": "none"}, "notes_on_the_results": {"notes": ["Aligned by the mean electrostatic potential, HSE06's valence-band top lies 0.36 eV below r²SCAN+rVV10's, and its conduction-band bottom 0.14 eV above r²SCAN+rVV10's, whose gap is 0.51 eV with the supercell's settings. These values leave out spin–orbit coupling, which narrows the ground state's gap by 0.14 eV. Unless it is said below, a deep level stays put while those edges move, so its depth changes by that edge's shift.", "The level (+2/0) takes more than one electron at once (negative U), and there the charge +1 lies 0.27 eV higher by a hydrogen-like estimate.", "At a charge of +2, one Cu atom nearby moves 1.1 Å away from the site, and then has 2 Se at 2.41 Å, 2 Te at 2.53 to 2.79 Å and 2 Sc at 2.88 Å. At a charge of 0, its nearest Cu (at first 2.59 Å away) moves about 0.75 Å inwards, and its 2 nearest Sc (at first 2.93 Å away) move about 0.05 Å inwards.", "These energies put the crystal 4 meV per atom above its competing phases of other formulas, which is within the functional's error, so it is taken as level with them, which narrows the chemical potentials' range or fixes them.", "No run was made at a negative charge, since the search stops where PBEsol shows no level of the defect's own for more electrons, so such a state isn't ruled out."]}, "run_times": {"this_property": ["Our DFT code, r²SCAN single point, 2 runs (12 atoms): 16 s (48 k-points) and 30 s (144 k-points) on 4 vCPUs (AMD EPYC).", "Our DFT code, r²SCAN single point with band energies (12 atoms, 96 k-points, bands at 99 k-points): 16 s on 16 vCPUs (AMD EPYC).", "Our DFT code, r²SCAN single point with band energies (12 atoms, 96 k-points, bands at 8 k-points): 22 s on 4 vCPUs (AMD EPYC).", "Our DFT code, HSE06 single point with band energies (12 atoms, 81 k-points, bands at 1 k-point): 3.4 min on 16 vCPUs (AMD EPYC).", "Our DFT code, HSE06 single point (12 atoms, 81 k-points): 3.7 min on 16 vCPUs (AMD EPYC).", "Our DFT code, r²SCAN single point with band energies (12 atoms, 81 k-points, bands at 4 k-points): 14 s on 4 vCPUs (Intel Xeon).", "Our DFT code, r²SCAN DFPT Γ-point phonons, permittivity and Born charges with their ground state (12 atoms, 96 k-points, 324-point k-mesh for the density and further k-points of its own for the field's response): 3.1 min on 16 vCPUs (AMD EPYC).", "pydefect, finite-size charge corrections, 5 runs: 3 s each on 4 vCPUs (AMD EPYC), summing to 15 s.", "Its runs, timed or not, include those on the perfect crystal, and any on an element, but not those behind its hull of competing phases."]}}